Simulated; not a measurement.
{"formula": "Zn3MnSe4", "space_group": "I-42m", "property": "lattice thermal conductivity", "of": {"temperature_K": 300}, "method": {"name": "the phonons' Boltzmann equation with three-phonon, four-phonon and isotope scattering but none by spins, and wave-like tunnelling between branches, on forces from r²SCAN", "program": "The DFT code, phono3py 4.13 and FourPhonon 1.3, with our own scripts for the force constants", "known_error": "In our test of r²SCAN near 300 K on 44 crystals that are bonded in three dimensions, it lay typically 13% above single crystals' measured values and 50% above polycrystals', and one in ten was off by a factor of 2. None of those was a metal or a magnet, or held hydrogen."}, "notes": ["The conductivity is a mean over directions, for the perfect lattice as it is at 0 K, whether or not that survives to this temperature.", "The force constants were fitted to the forces in 68 randomly displaced supercells, with Born charges found by perturbation theory with PBEsol+U, on the crystal as relaxed in that, with a U of 3.9 eV on Mn.", "The strongest bonds set the cubic forces' share, which says little of a loosely held atom.", "The carriers' medians are weighted by the heat that each mode carries, and that of the free path needn't be the product of the other two. These medians follow whichever modes still carry the heat, so more scattering can raise them.", "Branches are counted from the lowest at each wavevector.", "The phonons' mesh has 1,210 wavevectors, and a listed mode's share of the heat is that of all its equivalent wavevectors together. The modes nearest Γ also stand for the longer waves that the mesh misses, so their shares, and those of the lowest frequencies, depend on the mesh. The four-phonon rates are sampled at random, so the lifetime and share of a mode that is scattered mostly that way can be far off.", "Tunnelling between branches is in the conductivity, and is left out of the shares of the heat and of the medians.", "The crystal is taken as perfectly ordered, and any mixing of its elements on one kind of site, as in a solid solution, would usually lower the conductivity, and greatly if their masses differ widely.", "An element's sites are numbered in the order in which the structure lists them.", "The heat capacity and the diffusivity too are the vibrations' alone.", "Wavevectors q are in the reciprocal axes of the conventional cell.", "The remaining notes are on the crystal's structure and ground state.", "r²SCAN can choose the wrong magnetic order, or give one to a crystal that really has none."], "caution": "The crystal's structure or ground state is in some doubt; see the notes after the results.", "structure": {"cell": {"a": 5.72, "c": 11.429}, "sites": [["Zn", "2a", 0, 0, 0], ["Zn", "4d", 0, 0.5, 0.25], ["Mn", "2b", 0, 0, 0.5], ["Se", "8i", 0.2444, 0.2444, 0.1273]], "relaxed_in": "r²SCAN", "starting_structure": "a guess, made by putting other elements into another crystal's structure, and relaxing or resizing it with learned potentials"}, "values": {"conductivity_W_per_m_K": 13, "conductivity_by_axis_W_per_m_K": {"a": 13, "b": 13, "c": 13}, "isotopically_pure_conductivity_W_per_m_K": 13, "conductivity_in_100_nm_grains_W_per_m_K": 5.7, "conductivity_by_axis_within_one_100_nm_grain_W_per_m_K": {"a": 5.8, "b": 5.8, "c": 5.5}, "frequency_below_which_heat_is_carried_in_100_nm_grains_cm-1": {"50%": 59, "90%": 124}, "percent_of_heat_by_the_lowest_three_branches_in_100_nm_grains": 54, "lattice_thermal_diffusivity_mm2_per_s": 7.7, "isochoric_heat_capacity_MJ_per_m3_K": 1.68, "heat_carriers": {"median_free_path_nm": 180, "median_speed_km_per_s": 2.3, "median_lifetime_ps": 64, "percent_of_heat_capacity_that_carries_half_the_heat": 0.97}, "frequency_below_which_heat_is_carried_cm-1": {"50%": 38, "90%": 97}, "percent_of_heat_by_frequency_cm-1": {"0 to 20": 13, "20 to 40": 40, "40 to 60": 22, "60 to 80": 10, "80 to 100": 7, "100 to 120": 4, "120 to 140": 1, "over 140": 4}, "percent_of_heat_by_branch": {"1": 29, "2": 22, "3": 25, "4": 1, "5": 2, "6": 4, "7 to 24": 17}, "modes_that_carry_the_most_heat": [{"branch": 3, "at": "q = (1/11, 0, 1/5)", "equivalent_wavevectors": 8, "frequency_cm-1": 35, "speed_km_per_s": 4.3, "lifetime_ps": 150, "percent_of_heat": 5.1}, {"branch": 3, "at": "q = (1/11, 0, 0)", "equivalent_wavevectors": 4, "frequency_cm-1": 21, "speed_km_per_s": 4.0, "lifetime_ps": 250, "percent_of_heat": 4.0}, {"branch": 3, "at": "q = (1/11, 1/11, 0)", "equivalent_wavevectors": 4, "frequency_cm-1": 33, "speed_km_per_s": 4.3, "lifetime_ps": 190, "percent_of_heat": 3.1}, {"branch": 2, "at": "q = (1/11, 0, 0)", "equivalent_wavevectors": 4, "frequency_cm-1": 14, "speed_km_per_s": 2.5, "lifetime_ps": 420, "percent_of_heat": 2.5}, {"branch": 3, "at": "q = (0, 0, 1/5)", "equivalent_wavevectors": 2, "frequency_cm-1": 24, "speed_km_per_s": 4.0, "lifetime_ps": 260, "percent_of_heat": 2.5}, {"branch": 1, "at": "q = (1/11, 0, 0)", "equivalent_wavevectors": 4, "frequency_cm-1": 12, "speed_km_per_s": 2.5, "lifetime_ps": 400, "percent_of_heat": 2.5}, {"branch": 1, "at": "q = (1/11, 0, 1/5)", "equivalent_wavevectors": 8, "frequency_cm-1": 14, "speed_km_per_s": 1.7, "lifetime_ps": 280, "percent_of_heat": 1.6}, {"branch": 1, "at": "q = (2/11, 1/11, 1/5)", "equivalent_wavevectors": 16, "frequency_cm-1": 26, "speed_km_per_s": 2.1, "lifetime_ps": 130, "percent_of_heat": 1.5}], "heat_capacity_weighted_anharmonic_linewidth_percent_of_frequency": 1.1, "cubic_forces_at_classical_thermal_displacements_percent_of_harmonic": 21, "four_phonon_percent_of_heat_carrying_phonons_scattering": 16, "tunnelling_percent_of_conductivity": 1}, "ground_state": {"method": "r²SCAN", "program": "dft", "energy_above_hull_meV_per_atom": 12, "magnetic_order": "antiferromagnetic"}, "notes_on_the_results": {"notes": ["The forces are those of the antiferromagnetic state that was calculated, at 0 K. Its spins then have less symmetry than the crystal, so the fit averages the force constants over their domains, and misses the harmonic forces by 0.9%. Heat that the spins carry is left out, and so is their scattering of phonons. That scattering would lower the lattice's part, above all where the spins are disordered. In our test at 300 K, MnF₂, MnO and MnTe, and NiO and Fe₂O₃ with a U, came out at 0.7 to 1.4 times their measured conductivities, but Cr₂O₃ at 3.4 times.", "The conductivity would be 21% higher without four-phonon scattering, and 1% lower in the relaxation-time approximation.", "Our own correction for the longest sound waves, which phono3py's mesh samples poorly, gives 12% of the conductivity.", "The grains' walls are taken to scatter every phonon. The conductivity in grains includes 0.18 W/(m K) of tunnelling, which was calculated again with the walls' scattering added to the modes' widths. The values by axis within one grain include tunnelling.", "By the fitted force constants, the lowest optical mode at Γ is 70 cm⁻¹, moving the atoms mostly perpendicular to c, with 44% of its kinetic energy on Zn (30% on Zn2 and 14% on Zn1), 42% on Se and 15% on Mn; and the lowest mode of the waves that double the cell, at q = (1/2, 1/2, 0), is 52 cm⁻¹, with 49% of its kinetic energy on Se and 46% on Zn (34% on Zn2 and 12% on Zn1). A mode can be low because its atoms are heavy, so these shares needn't show which atom is held most loosely.", "A separate calculation of its harmonic spectrum, by frozen waves, found no imaginary mode at its own wavevectors.", "The remaining notes are on the crystal's structure and ground state.", "Without a U, the gap in r²SCAN of a compound with moments on an open d shell can be several times too narrow."]}, "run_times": {"this_property": ["Drawing of randomly displaced supercells: 1 s on 4 vCPUs (AMD EPYC).", "r²SCAN single point, 72 runs (spin-polarised): from 22 s (48 atoms, 6 k-points) to 2.0 min (80 atoms, 12 k-points) on 16 vCPUs (AMD EPYC), summing to 60 min.", "PBEsol+U single point (16 atoms, 30 k-points, spin-polarised): 20 s on 4 vCPUs (AMD EPYC).", "PBEsol+U single point (16 atoms, 120 k-points, spin-polarised): 19 s on 16 vCPUs (AMD EPYC).", "PBEsol+U relaxation (16 atoms, 30 k-points, spin-polarised, 5 steps): 13 s on 16 vCPUs (AMD EPYC).", "PBEsol+U single point with band energies, 2 runs (16 atoms, 120 k-points, spin-polarised): 20 s (bands at 11 k-points) and 24 s (bands at 67 k-points) on 16 vCPUs (AMD EPYC).", "PBEsol+U DFPT permittivity and Born charges with their ground state (16 atoms, 64 k-points, further k-points of its own for the field's response, spin-polarised): 2.4 min on 16 vCPUs (AMD EPYC).", "phono3py and FourPhonon, phonon Boltzmann transport with three-phonon scattering and randomly sampled four-phonon processes, after a fit of force constants to given forces (8 atoms, 1,210 three-phonon q-points): 3.1 min on 16 vCPUs (AMD EPYC).", "Together these used 18 vCPU-hours."]}}